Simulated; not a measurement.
{"formula": "Mg5RhAu4", "space_group": "P4/mmm", "property": "Bader charges", "method": {"name": "r²SCAN, with Bader's analysis of the density", "program": "our DFT code", "known_error": "In our tests on over 100 crystals, our DFT code's and VASP's mean charges of an element differed by 0.01 e in the median, and by about 0.3 e at most, in perchlorates, where our DFT code's match a calculation with all the electrons."}, "notes": ["Sites are numbered by element in the order of the structure's list, and are given only where an element's atoms differ by 0.05 e or more.", "A Bader charge is not an oxidation state: in a salt it's usually smaller, and in an alloy it also counts how the atoms share the space.", "Our own script averages the atoms' charges, and gives any maximum of the density on a bond between two like atoms of a non-metal or metalloid to those atoms.", "Electrons between the atoms, as in an electride, count as an atom's unless the density has a maximum there.", "The values leave out spin–orbit coupling."], "values": {"mean_charges_e": {"Mg": 1.61, "Rh": -1.74, "Au": -1.58}, "charges_of_unlike_sites_e": {"Au1": -1.61, "Au2": -1.55}, "mean_basin_volumes_Å3": {"Mg": 5.5, "Rh": 26.1, "Au": 28.7}}, "structure": {"cell": {"a": 3.241, "c": 16.066}, "sites": [["Mg", "1a", 0, 0, 0], ["Mg", "2g", 0, 0, 0.2061], ["Mg", "2g", 0, 0, 0.4108], ["Rh", "1d", 0.5, 0.5, 0.5], ["Au", "2h", 0.5, 0.5, 0.1045], ["Au", "2h", 0.5, 0.5, 0.3091]], "relaxed_in": "r²SCAN", "starting_structure": "a calculated one from the Alexandria database"}, "ground_state": {"method": "r²SCAN", "program": "our DFT code", "energy_above_hull_meV_per_atom": 6, "magnetic_order": "none"}, "run_times": {"this_property": ["Our DFT code, r²SCAN single point with Bader charges (10 atoms, 512 k-points): 18 s on 4 vCPUs (AMD EPYC)."]}}